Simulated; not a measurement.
{"formula": "BaSn2P2", "space_group": "P4_2mc", "property": "band gap", "method": {"name": "HSE06, without phonons or spin–orbit coupling, but for the values that name the coupling", "program": "dft", "known_error": "In our tests on 150 semiconductors to which it gave 1 to 4 eV, HSE06 missed the measured gap by 0.3 eV on average, and was up to about 1 eV too narrow in ionic ones."}, "notes": ["HSE06's band edges were sought on its k-mesh, at points where the ground state's bands lie at or near their edges, and where its own levels pointed to a narrower gap. So a place that symmetry doesn't fix is usually taken from those bands, and is only rough.", "The change that spin–orbit coupling makes to the gap is from HSE06 made self-consistent with it.", "In our tests on 16 gaps under 4 eV, HSE06 with the coupling was 0.2 eV narrower than measured on average, and it can be 1 eV narrower in an ionic crystal.", "Coordinates of k are in the reciprocal axes of the conventional cell."], "caution": "The crystal's structure or ground state is in some doubt; see the notes after the results.", "values": {"band_gap_eV": 1.43, "gap_type": "indirect", "valence_top_at": "near k = (0.5, 0.2, 0.5)", "conduction_bottom_at": "near k = (0.33, 0, 0)", "least_direct_gap_eV": 1.57, "least_direct_gap_at": "Γ", "band_gap_with_spin_orbit_eV": 1.37, "least_direct_gap_with_spin_orbit_eV": 1.57}, "structure": {"cell": {"a": 8.089, "c": 9.082}, "sites": [["Ba", "2a", 0, 0, 0], ["Ba", "2c", 0, 0.5, 0.0325], ["Sn", "4e", 0.1719, 0.5, 0.6298], ["Sn", "4e", 0.3236, 0.5, 0.3587], ["P", "8f", 0.2265, 0.2303, 0.759]], "relaxed_in": "r²SCAN+rVV10", "starting_structure": "a guess, made by putting other elements into another crystal's structure, and relaxing or resizing it with learned potentials"}, "ground_state": {"method": "r²SCAN+rVV10", "program": "dft", "energy_above_hull_meV_per_atom": 55, "band_gap_eV": 1.09, "band_gap_with_spin_orbit_eV": 1.04, "magnetic_order": "none"}, "notes_on_the_results": {"notes": ["The remaining notes are on the crystal's structure and ground state.", "Another structure of this formula, one from Alexandria in space group R-3m, lies 49 meV per atom below the crystal."]}, "run_times": {"this_property": ["HSE06 single point with band energies (20 atoms, 32 k-points, bands at 3 k-points): 39 s on 32 vCPUs (Intel Xeon).", "HSE06 single point with band energies (20 atoms, 8 k-points, bands at 2 k-points): 23 s on 16 vCPUs (AMD EPYC).", "HSE06+SOC single point with band energies (20 atoms, 8 k-points, bands at 2 k-points): 2.1 min on 32 vCPUs (Intel Xeon).", "Together these used 94 vCPU-minutes."]}}